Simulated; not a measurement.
{"formula": "WMnNi6", "space_group": "P4/mmm", "property": "electric field gradients and quadrupole couplings", "method": {"name": "r²SCAN", "program": "our DFT code", "known_error": "In our tests on 74 crystals, none a known magnet or with a U, 83 quadrupole couplings lay typically 10% from the measured ones, but small ones can be far off, and in four salts with nearly degenerate d orbitals Fe's Mössbauer splittings were mostly 1.6 to 3 times too large."}, "notes": ["The gradients are for atoms at rest. Vzz is the tensor's principal value of largest size. A coupling is the size of eQVzz/h, for the isotope's tabulated quadrupole moment Q (Stone, IAEA, INDC(NDS)-0833, 2021). A site's number counts its element's sites in the structure's order.", "Spin–orbit coupling is left out, which can move the gradients at and beside W. In our tests it moved some heavy elements' by next to nothing, and Bi's in Bi₂Se₃ by over half.", "We haven't compared a gradient at W with measurement, so the known error doesn't cover it.", "The gradients are those of the magnetic state, whose order, uneven filling of the orbitals or slight distortion can give a site a gradient or an asymmetry that the structure's symmetry forbids. Where it makes a site's atoms differ, the largest is given. An NQR line leaves out the hyperfine field of that order, which would split it.", "The remaining notes are on the crystal's structure and ground state.", "r²SCAN can give a metal moments that are too large, or that the real one lacks, and can choose the wrong order."], "caution": "Some of these results are doubtful; see the notes after them.", "values": {"sites": {"W": {"Vzz_1e21_V_per_m2": 2.11, "asymmetry": 0.0}, "Mn": {"Vzz_1e21_V_per_m2": 0.54, "asymmetry": 0.0, "Vzz_axis": "along c", "isotope": "55Mn", "quadrupole_coupling_size_MHz": 4.3, "highest_NQR_line_MHz": 1.29}, "Ni1": {"Vzz_1e21_V_per_m2": -2.8, "asymmetry": 0.0, "isotope": "61Ni", "quadrupole_coupling_size_MHz": 11.0, "highest_NQR_line_MHz": 5.49}, "Ni2": {"Vzz_1e21_V_per_m2": -1.08, "asymmetry": 0.0, "isotope": "61Ni", "quadrupole_coupling_size_MHz": 4.22, "highest_NQR_line_MHz": 2.11}, "Ni3": {"Vzz_1e21_V_per_m2": -2.25, "asymmetry": 0.34, "isotope": "61Ni", "quadrupole_coupling_size_MHz": 8.8, "highest_NQR_line_MHz": 4.48}}}, "structure": {"cell": {"a": 3.584, "c": 7.126}, "sites": [["W", "1a", 0, 0, 0], ["Mn", "1b", 0, 0, 0.5], ["Ni", "1c", 0.5, 0.5, 0], ["Ni", "1d", 0.5, 0.5, 0.5], ["Ni", "4i", 0, 0.5, 0.2461]], "relaxed_in": "r²SCAN", "starting_structure": "a calculated one from the Alexandria database"}, "ground_state": {"method": "r²SCAN", "program": "our DFT code", "energy_above_hull_meV_per_atom": 26, "magnetic_order": "antiferromagnetic"}, "notes_on_the_results": {"notes": ["By Löwdin's projections, Mn's d orbitals hold 5.62 electrons, and dxy + dx²−y² − (dxz + dyz)/2 − dz² is +0.02, with z along the axis of Vzz. These counts move charge from anions to cations, so they compare only between sites with like neighbours, and to about 0.03 electron. A positive imbalance makes Vzz more positive, but uneven p orbitals, which aren't counted, often outweigh it.", "The gradient at Ni1, Ni2 and Ni3 is less sure than the known error says. In our repeats of gradients over 0.3 × 10²¹ V/m² that passed our other checks, our DFT code's and VASP's sizes differed by over a quarter at 17 of 48 sites of Ni and 12 of 44 of Ir, against 4% of all others.", "At W, Ni1, Ni2 and Ni3, a coarser mesh of k-points may change the gradient by up to a quarter, or by 0.04 × 10²¹ V/m² where it is small."]}, "run_times": {"this_property": ["Our DFT code, r²SCAN single point with electric field gradients, 2 runs (16 atoms, spin-polarised): 32 s (484 k-points) and 46 s (972 k-points) on 16 vCPUs (AMD EPYC).", "Our DFT code, r²SCAN single point (16 atoms, 484 k-points, spin-polarised): 34 s on 16 vCPUs (AMD EPYC).", "Together these used 30 vCPU-minutes."]}}